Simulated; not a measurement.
{"formula": "V2Te9", "space_group": "C2/c", "property": "relaxed structure and formation energy", "method": {"name": "r²SCAN+rVV10", "program": "dft", "known_error": "On crystals of molecules or chains in our tests, it missed measured formation enthalpies by 0.07 eV per atom and volumes by 3% on average. Its competing phases and elements may have used any of our builds. Put on one zero, their energies agreed within 0.13 meV per atom in nine of ten, but about one magnetic run in fifty ended in another state."}, "notes": ["A learned potential took the relaxation's first steps, and DFT finished it. No distortion of lower symmetry was looked for, except any that an order of spins or orbitals brings, so the crystal may be unstable against one.", "The values with spin–orbit coupling rest on a further run, with no atom moved and the spins started along c. All the others leave it out.", "The hull is built from a list of measured and predicted phases of these elements, in the same method. Most of those were relaxed by a learned potential and then loosely by DFT, which in a few left the potential's cell as it was.", "In our tests the cohesive energies of 22 transition metals missed by 0.4 eV per atom on average, and a compound carries its elements' errors in proportion.", "A label such as Te1 counts that element's sites, in the structure's order.", "The formation energy is relative to bcc V and trigonal Te.", "Our list of phases has no other structure of this formula, so none was compared.", "Its gap is called direct or indirect in the zone of the magnetic cell, which is twice as large as the crystal's primitive cell and folds its bands.", "Without a U, the gap in r²SCAN+rVV10 of a compound with moments on an open d shell can be several times too narrow.", "r²SCAN+rVV10 can choose the wrong magnetic order, or give one to a crystal that really has none."], "structure": {"cell": {"a": 11.591, "b": 13.479, "c": 8.926, "beta": 93.46}, "sites": [["V", "8f", 0.1244, 0.2348, 0.4126], ["Te", "4e", 0, 0.086, 0.25], ["Te", "8f", 0.0648, 0.1515, 0.9484], ["Te", "8f", 0.1009, 0.3202, 0.1185], ["Te", "8f", 0.1637, 0.3362, 0.684], ["Te", "8f", 0.2469, 0.4163, 0.4386]], "relaxed_in": "r²SCAN+rVV10", "before_relaxation": {"source": "a guess, made by putting other elements into another crystal's structure, and relaxing or resizing it with learned potentials", "space_group": "C2/c", "cell": {"a": 11.638, "b": 14.366, "c": 9.252, "beta": 98.43}, "sites": [["V", "8f", 0.134, 0.2319, 0.4201], ["Te", "4e", 0, 0.093, 0.25], ["Te", "8f", 0.0501, 0.1495, 0.9548], ["Te", "8f", 0.0971, 0.3058, 0.1291], ["Te", "8f", 0.1655, 0.3292, 0.6761], ["Te", "8f", 0.2344, 0.4086, 0.4412]]}}, "values": {"formation_energy_eV_per_atom": -0.21, "energy_above_hull_meV_per_atom": 89, "cohesive_energy_eV_per_atom": 3.16, "band_gap_eV": 0.45, "gap_is_direct": false, "least_direct_gap_eV": 0.51, "density_g_per_cm3": 5.97, "volume_Å3_per_atom": 31.63, "magnetic_order": "antiferromagnetic", "kind_of_order_is_decided_in_this_method": true, "net_moment_μB_per_formula_unit": 0.0, "formation_energy_with_spin_orbit_eV_per_atom": -0.205, "band_gap_with_spin_orbit_eV": 0.43, "dimensions_of_bonding": 1, "is_polar": false, "nearest_neighbours_Å": {"Te–Te": 2.67, "V–Te": 2.79}, "neighbours": {"V": "8 Te at 2.79 to 2.86 Å and 1 V at 3.24 Å", "Te1": "2 V at 2.82 Å and 2 Te at 2.97 Å", "Te2": "2 Te at 2.75 and 2.97 Å and 1 V at 2.82 Å", "Te3": "1 Te at 2.75 Å and 2 V at 2.85 and 2.86 Å", "Te4": "1 Te at 2.67 Å and 2 V at 2.79 and 2.82 Å", "Te5": "1 Te at 2.67 Å and 2 V at 2.81 and 2.83 Å"}, "lowest_mixture_of_other_formulas": [{"formula": "VTe2", "space_group": "Pa-3", "share_of_atoms": 0.545, "formation_energy_eV_per_atom": -0.547, "structure_is_by_analogy": true}, {"formula": "Te", "share_of_atoms": 0.455}], "energy_above_that_mixture_meV_per_atom": 89}, "notes_on_the_results": {"notes": ["Through its 8 Te, V shares faces with 2 V.", "The strongest bonds, judged by their lengths, form chains, and the shortest contact between those is Te–Te at 3.66 Å."]}, "run_times": {"relaxation_and_ground_state": ["The learned potential PET-OMat, first guess at the structure, which DFT may not use (22 atoms): 9 s on 4 vCPUs (AMD EPYC).", "r²SCAN+rVV10 single point, 21 runs: from 10 s (22 atoms, 32 k-points, light settings) to 83 s (44 atoms, 48 k-points, spin-polarised, light settings) on 16 vCPUs, summing to 11 min.", "r²SCAN+rVV10 relaxation, 8 runs: from 22 s (22 atoms, 75 k-points, 2 steps) to 2.3 min (22 atoms, 75 k-points, spin-polarised, 11 steps) on 16 vCPUs, summing to 11 min.", "r²SCAN+rVV10 single point (22 atoms, 32 k-points, spin-polarised, light settings): 2.4 min on 16 vCPUs (AMD EPYC).", "r²SCAN+rVV10 single point with band energies, 4 runs (44 atoms, spin-polarised): from 71 s (12 k-points, bands at 14 k-points) to 3.4 min (36 k-points, bands at 65 k-points) on 16 vCPUs (AMD EPYC), summing to 10 min.", "r²SCAN+rVV10+SOC single point with band energies (44 atoms, 12 k-points, bands at 14 k-points): 2.0 h on 16 vCPUs (AMD EPYC).", "Together these used 41 vCPU-hours."]}}